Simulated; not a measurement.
{"formula": "Pd14SnSb", "space_group": "P4/mmm", "property": "Mössbauer parameters", "of": {"nucleus": "121Sb"}, "method": {"name": "r²SCAN", "program": "dft", "known_error": "In our tests its isomer shifts missed 16 measured ones by 0.5 mm/s on average, and its quadrupole couplings missed 83 measured ones of various elements, three of them Sb's, by 10% in the median."}, "notes": ["The parameters are for atoms at rest. Velocities are for the γ ray of 37.13 keV. The coupling is eQVzz, for the ground level's tabulated quadrupole moment Q of −543 mb (Stone, IAEA, INDC(NDS)-0833, 2021).", "The isomer shift is against InSb, from the density at the nucleus by a straight line that is fitted to the measured shifts of 16 sites. In our tests that line put InSb itself at +0.47 mm/s, and not at zero. How well it ranks similar crystals hasn't been tested.", "Spin–orbit coupling is left out, which can move the gradients at and beside Sn and Sb. In our tests it moved some heavy elements' by next to nothing, and Bi's in Bi₂Se₃ by over half."], "values": {"sites": {"Sb": {"isomer_shift_mm_per_s": 1.67, "quadrupole_coupling_mm_per_s": 2.07, "Vzz_1e21_V_per_m2": -4.72, "asymmetry": 0, "Vzz_axis": "along c"}}}, "structure": {"cell": {"a": 5.705, "c": 7.611}, "sites": [["Pd", "1a", 0, 0, 0], ["Pd", "1c", 0.5, 0.5, 0], ["Pd", "2e", 0, 0.5, 0.5], ["Pd", "2f", 0, 0.5, 0], ["Pd", "8r", 0.2503, 0.2503, 0.2501], ["Sn", "1b", 0, 0, 0.5], ["Sb", "1d", 0.5, 0.5, 0.5]], "relaxed_in": "r²SCAN", "starting_structure": "a calculated one from the Alexandria database"}, "ground_state": {"method": "r²SCAN", "program": "dft", "energy_above_hull_meV_per_atom": 22, "magnetic_order": "none"}, "notes_on_the_results": {"notes": ["By Löwdin's projections, Sb's valence shell holds 1.54 s and 3.10 p electrons, of which the p orbital along the axis of Vzz holds 1.06 electrons, and the two across it 1.02 each on average. These counts move charge from anions to cations, so they compare only between sites with like neighbours, and to about 0.03 electron. In our tests an imbalance of under 0.2 electron followed the gradient poorly. In a few test crystals an s electron was worth about −19 mm/s of shift, and a p electron +1."]}, "run_times": {"this_property": ["r²SCAN single point with electric field gradients (16 atoms, 768 k-points): 35 s on 16 vCPUs (Intel Xeon).", "r²SCAN single point with electric field gradients (16 atoms, 360 k-points): 53 s on 4 vCPUs (Intel Xeon).", "r²SCAN single point (16 atoms, 864 k-points): 47 s on 16 vCPUs (Intel Xeon).", "Together these used 25 vCPU-minutes."]}}